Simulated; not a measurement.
{"material": "amorphous SiO₂/largely crystalline HfO₂ with an oxide layer of 75% Al and 25% La", "family": "dipole layers between amorphous silica and largely crystalline hafnia", "design": {"dopant": "Al", "codopant": "La", "share": 25}, "added_cations_1e14_per_cm2": {"Al": 5.44, "La": 1.81}, "method": "Learned potentials made this structure. NEP89 quenched the two films, and PET-MAD relaxed them, and then, with every mass set to 25 u, melted the middle of the stack at 5000 K, held it at 3200 K for 4.5 ps, cooled it to 1400 K in 9 ps and then to 100 K, and relaxed it. r²SCAN at 500 eV (PAW, Γ point, dipole correction) then relaxed it for up to 12 steps, towards 0.12 eV/Å. Atoms tagged 0 stayed where the potentials put them, and those tagged 2 moved as one body. The undoped stacks' and crystalline oxides' values were calculated beforehand in the DFT code, with the same PAW files. A threshold shift is the vacuum step of a blank, which is the same stack with a layer of HfO₂, less this stack's.", "check_against_measurements": "This method missed its check: for six elements, differences between mean shifts were 0.32 V off, where 0.25 was allowed and predicting no change gives 0.44. That supports a large change's direction, and not its size. The other quantities are unchecked. Measured with Al alone, in other stacks: +40 mV for each 10¹⁴/cm² (Suarez-Segovia et al., IEEE Electron Device Letters), and +0.12 V for 0.56 nm of its oxide (Zheng et al., IEEE Transactions on Electron Devices, 2022).", "limits": "There is no silicon channel, gate metal or fixed charge, and the layer was put at the interface by hand. The potentials have no explicit long-range electrostatics. PET-MAD's energies favour large dipoles more than r²SCAN's do, so it probably exaggerates differences between layers. The slab's free faces can set its gap. The melt's height is fixed by an assumed volume for each oxide, which the added thickness mostly repeats.", "note": "This is one small glass. Its step scatters from glass to glass by 0.6 to 1.2 V, depending on the layer, so only the mean of many is a prediction. A state's shares are as the DFT code divides it among the atoms, and another division would give other shares.", "zero_of_the_shifts": "The blank only adds HfO₂ to HfO₂, which should shift nothing, yet its vacuum step lies 0.26 ± 0.05 V from that of the stack with no layer, for an unknown cause. So the zero of these shifts is unsure by about that much, and those from the blank were mostly more negative than the measured ones. This layer's mean shift is negative from the blank and positive from the stack with no layer, so the calculation doesn't show which way it moves a threshold.", "threshold_shift_of_all_cells_V": {"mean": -0.22, "standard_error": 0.081, "cells": 126, "mean_from_the_stack_with_no_layer": 0.052}, "r2SCAN": {"vacuum_step_hafnia_less_silica_eV": -1.962, "slab_gap_eV": 3.311, "highest_filled_state_shares": {"Si": 0.0, "O": 0.96, "Hf": 0.04, "Al": 0.01, "La": 0.0}, "lowest_empty_state_shares": {"Si": 0.0, "O": 0.42, "Hf": 0.58, "Al": 0.0, "La": 0.0}, "threshold_shift_V": 0.422, "largest_force_left_eV_per_angstrom": 0.094, "dopants": {"Al": {"effective_coordination_number": 3.98, "oxygen_bond_angstrom": 1.77, "share_of_its_oxygens_on_Si": 0.48, "share_of_its_oxygens_on_Hf": 0.48}, "La": {"effective_coordination_number": 4.24, "oxygen_bond_angstrom": 2.395, "share_of_its_oxygens_on_Si": 0.5, "share_of_its_oxygens_on_Hf": 0.5}}, "Si_O_Si_bridges": 40, "oxygens_on_one_Si": 16, "O_O_bonds": 0}, "structure_from_the_learned_potentials": {"cell_angstrom": [10.5, 10.5, 29.0], "elements": "Si O Si O O O O Si Si Si O Si Si O O O O O Si O O O Si Si O O Si O O Si Si O Si O O O O O Si O O Si O O O O O Si Si O O O O Si Si O O O O O O Si Si O O O O Si O Si O O O Hf Hf O Hf Hf O Hf Hf O O O O O O O O O Hf Hf Hf O O O O O O O Hf Hf Hf Hf O O O O Hf O O O Hf O O Hf O O O O O Hf O O O O O Hf O O O O Hf O Hf Hf Hf Hf O O O O O Hf O Al La O O Al O O O O O O Al Al O Al O La O Al", "tags": "11111001000011011001110101010110000100111000010100101100000111001011101122211121121121111122211112121112121211111212221211212212111211111211122111111111111111111111", "positions_angstrom": [[6.528, 6.79, 9.7], [4.75, 6.572, 13.156], [2.271, 6.714, 11.552], [4.149, 3.323, 12.068], [7.384, 0.141, 10.052], [4.228, 0.771, 6.003], [3.615, 0.023, 8.358], [0.278, 5.267, 9.608], [8.544, 1.323, 6.119], [1.654, 8.799, 6.623], [7.317, 7.693, 6.1], [6.32, 3.353, 6.155], [8.758, 3.466, 10.766], [7.364, 3.084, 10.032], [10.498, 6.438, 8.544], [6.491, 5.675, 10.86], [9.327, 4.673, 9.871], [3.289, 8.769, 6.454], [4.272, 9.977, 6.973], [7.381, 8.044, 10.195], [0.475, 0.535, 12.351], [8.681, 8.307, 14.909], [1.027, 1.058, 5.834], [5.936, 2.987, 9.223], [3.034, 5.487, 8.02], [5.082, 1.886, 10.024], [7.544, 6.204, 6.743], [6.247, 8.216, 14.692], [8.376, 9.32, 7.983], [4.703, 1.844, 11.622], [6.312, 2.475, 13.914], [3.107, 3.1, 7.129], [0.102, 6.146, 6.965], [7.594, 2.522, 5.57], [7.888, 10.376, 5.703], [6.156, 1.747, 12.452], [9.104, 5.886, 6.436], [1.35, 9.315, 8.165], [0.235, 0.914, 10.781], [9.956, 2.337, 10.768], [0.899, 5.936, 10.941], [2.081, 4.222, 7.664], [1.308, 1.248, 7.44], [0.946, 4.78, 6.657], [2.177, 1.953, 5.056], [1.976, 6.31, 13.083], [8.712, 1.345, 7.763], [6.92, 9.366, 11.01], [7.343, 9.203, 6.703], [6.665, 4.953, 6.163], [7.622, 2.155, 14.774], [1.139, 9.95, 5.576], [5.352, 9.282, 11.123], [4.075, 5.648, 9.257], [8.544, 0.18, 8.887], [5.803, 9.532, 7.095], [6.145, 2.661, 7.634], [0.892, 7.412, 6.315], [7.179, 6.339, 8.322], [8.839, 3.964, 12.298], [1.258, 4.043, 9.077], [0.66, 0.381, 13.967], [2.012, 0.276, 8.551], [4.918, 3.121, 5.318], [3.433, 5.705, 10.801], [10.025, 1.533, 5.474], [1.676, 0.88, 10.012], [7.589, 8.084, 13.692], [5.014, 4.329, 9.24], [3.613, 2.255, 5.829], [4.959, 6.997, 9.2], [7.622, 9.215, 12.507], [1.988, 9.751, 22.095], [8.994, 8.079, 23.225], [0.254, 5.643, 21.617], [0.167, 3.683, 20.563], [8.946, 2.763, 21.147], [8.676, 1.434, 16.268], [9.003, 4.653, 22.122], [3.435, 4.827, 16.369], [5.39, 7.56, 19.378], [7.244, 6.834, 23.353], [5.557, 2.27, 19.178], [7.353, 1.233, 20.789], [5.492, 1.687, 22.799], [2.447, 0.119, 18.032], [5.5, 8.1, 17.456], [9.071, 0.086, 18.981], [3.726, 6.528, 15.584], [7.385, 6.12, 16.6], [3.735, 0.352, 22.632], [7.236, 0.351, 22.644], [5.491, 8.088, 23.219], [3.737, 6.256, 19.677], [3.752, 3.753, 20.625], [2.71, 3.864, 14.641], [0.538, 9.052, 19.628], [3.746, 9.274, 23.935], [6.973, 9.052, 19.534], [8.994, 1.683, 22.815], [0.624, 0.602, 18.855], [5.245, 5.047, 12.236], [3.723, 1.705, 18.479], [3.754, 5.646, 21.615], [5.14, 4.583, 17.397], [1.993, 1.687, 22.797], [6.875, 6.038, 19.526], [1.983, 7.181, 21.418], [7.314, 8.133, 16.557], [3.661, 1.276, 20.799], [1.597, 7.738, 17.381], [4.971, 2.131, 14.698], [2.046, 2.8, 21.138], [5.504, 4.66, 22.112], [7.728, 6.587, 13.149], [0.233, 0.349, 22.642], [5.485, 7.18, 21.413], [3.744, 6.832, 23.356], [7.572, 2.395, 17.679], [0.24, 9.269, 23.944], [3.735, 9.189, 15.893], [6.915, 0.686, 18.685], [7.234, 9.272, 23.944], [0.654, 5.914, 19.604], [2.003, 4.657, 22.114], [0.244, 6.829, 23.362], [7.293, 3.747, 20.591], [7.259, 5.644, 21.615], [5.054, 0.221, 17.959], [10.344, 1.996, 17.571], [9.118, 4.53, 18.094], [5.493, 9.752, 22.083], [7.07, 4.7, 17.917], [3.692, 8.697, 19.217], [0.417, 4.035, 18.386], [9.001, 8.654, 19.548], [5.488, 2.806, 21.09], [1.99, 8.083, 23.224], [1.837, 2.436, 19.12], [9.039, 7.935, 17.741], [0.225, 1.223, 20.804], [8.997, 7.176, 21.417], [8.988, 9.747, 22.098], [1.959, 7.543, 19.27], [6.539, 4.146, 13.634], [8.227, 4.994, 13.598], [0.139, 7.115, 15.868], [3.662, 0.666, 11.906], [0.994, 9.354, 14.458], [2.732, 9.71, 14.65], [9.762, 5.146, 14.505], [3.332, 2.568, 16.77], [7.618, 10.325, 16.819], [1.54, 4.953, 17.068], [2.243, 0.952, 14.408], [9.855, 10.463, 9.828], [3.937, 9.39, 17.583], [4.502, 7.693, 14.515], [3.702, 8.944, 13.464], [3.78, 9.407, 11.772], [2.581, 8.225, 11.147], [0.923, 4.329, 13.208], [10.115, 1.188, 14.818], [3.302, 2.261, 15.035]]}, "structure_after_r2SCAN": {"cell_angstrom": [10.5, 10.5, 29.0], "elements": "Si O Si O O O O Si Si Si O Si Si O O O O O Si O O O Si Si O O Si O O Si Si O Si O O O O O Si O O Si O O O O O Si Si O O O O Si Si O O O O O O Si Si O O O O Si O Si O O O Hf Hf O Hf Hf O Hf Hf O O O O O O O O O Hf Hf Hf O O O O O O O Hf Hf Hf Hf O O O O Hf O O O Hf O O Hf O O O O O Hf O O O O O Hf O O O O Hf O Hf Hf Hf Hf O O O O O Hf O Al La O O Al O O O O O O Al Al O Al O La O Al", "tags": "11111001000011011001110101010110000100111000010100101100000111001011101122211121121121111122211112121112121211111212221211212212111211111211122111111111111111111111", "positions_angstrom": [[6.493, 6.849, 9.665], [4.619, 6.667, 13.133], [2.198, 6.808, 11.497], [4.042, 3.414, 12.03], [7.341, 0.201, 10.007], [4.228, 0.771, 6.003], [3.615, 0.023, 8.358], [0.256, 5.254, 9.588], [8.544, 1.323, 6.119], [1.654, 8.799, 6.623], [7.317, 7.693, 6.1], [6.32, 3.353, 6.155], [8.698, 3.505, 10.746], [7.306, 3.126, 10.027], [10.498, 6.438, 8.544], [6.422, 5.769, 10.856], [9.295, 4.689, 9.843], [3.289, 8.769, 6.454], [4.272, 9.977, 6.973], [7.306, 8.124, 10.162], [0.372, 0.649, 12.357], [8.484, 8.47, 14.889], [1.027, 1.058, 5.834], [5.891, 3.017, 9.21], [3.034, 5.487, 8.02], [5.003, 1.944, 10.007], [7.544, 6.204, 6.743], [6.056, 8.357, 14.631], [8.376, 9.32, 7.983], [4.595, 1.934, 11.597], [6.168, 2.612, 13.878], [3.107, 3.1, 7.129], [0.102, 6.146, 6.965], [7.594, 2.522, 5.57], [7.888, 10.376, 5.703], [6.031, 1.831, 12.449], [9.104, 5.886, 6.436], [1.35, 9.315, 8.165], [0.188, 0.964, 10.766], [9.894, 2.379, 10.736], [0.872, 5.95, 10.905], [2.081, 4.222, 7.664], [1.308, 1.248, 7.44], [0.946, 4.78, 6.657], [2.177, 1.953, 5.056], [1.866, 6.451, 13.031], [8.712, 1.345, 7.763], [6.819, 9.448, 10.958], [7.343, 9.203, 6.703], [6.665, 4.953, 6.163], [7.493, 2.314, 14.723], [1.139, 9.95, 5.576], [5.249, 9.365, 11.055], [4.069, 5.7, 9.231], [8.544, 0.18, 8.887], [5.803, 9.532, 7.095], [6.145, 2.661, 7.634], [0.892, 7.412, 6.315], [7.179, 6.339, 8.322], [8.735, 4.042, 12.266], [1.247, 4.037, 9.071], [0.503, 0.516, 13.976], [2.012, 0.276, 8.551], [4.918, 3.121, 5.318], [3.396, 5.813, 10.761], [10.025, 1.533, 5.474], [1.631, 0.899, 10.002], [7.415, 8.206, 13.66], [4.999, 4.377, 9.238], [3.613, 2.255, 5.829], [4.939, 7.051, 9.125], [7.482, 9.323, 12.472], [1.706, 10.016, 22.037], [8.712, 8.344, 23.167], [-0.027, 5.908, 21.559], [-0.106, 3.944, 20.518], [8.667, 3.024, 21.089], [8.453, 1.599, 16.26], [8.722, 4.918, 22.064], [3.192, 5.018, 16.356], [5.127, 7.803, 19.317], [6.963, 7.099, 23.295], [5.28, 2.486, 19.138], [7.087, 1.481, 20.733], [5.21, 1.952, 22.741], [2.165, 0.339, 17.975], [5.268, 8.319, 17.413], [8.808, 0.33, 18.888], [3.51, 6.697, 15.549], [7.13, 6.303, 16.563], [3.453, 0.616, 22.574], [6.954, 0.616, 22.586], [5.21, 8.352, 23.161], [3.459, 6.503, 19.622], [3.474, 4.009, 20.581], [2.56, 4.037, 14.604], [0.265, 9.308, 19.597], [3.465, 9.538, 23.877], [6.708, 9.306, 19.512], [8.713, 1.948, 22.757], [0.35, 0.849, 18.807], [5.108, 5.163, 12.182], [3.454, 1.91, 18.443], [3.473, 5.911, 21.557], [4.869, 4.818, 17.435], [1.712, 1.952, 22.739], [6.61, 6.288, 19.483], [1.701, 7.445, 21.36], [7.079, 8.33, 16.511], [3.369, 1.529, 20.744], [1.379, 7.996, 17.337], [4.834, 2.3, 14.693], [1.768, 3.062, 21.088], [5.223, 4.925, 22.054], [7.588, 6.71, 13.134], [-0.048, 0.614, 22.584], [5.203, 7.444, 21.355], [3.462, 7.097, 23.298], [7.309, 2.597, 17.619], [-0.042, 9.534, 23.886], [3.552, 9.384, 15.833], [6.63, 0.907, 18.631], [6.952, 9.537, 23.886], [0.386, 6.179, 19.553], [1.722, 4.922, 22.056], [-0.037, 7.093, 23.304], [7.012, 4.001, 20.53], [6.978, 5.908, 21.557], [4.774, 0.435, 17.909], [10.08, 2.262, 17.542], [8.86, 4.767, 18.076], [5.211, 10.017, 22.025], [6.809, 4.911, 17.892], [3.434, 8.949, 19.177], [0.155, 4.273, 18.343], [8.732, 8.902, 19.503], [5.21, 3.065, 21.034], [1.709, 8.348, 23.166], [1.573, 2.679, 19.071], [8.776, 8.158, 17.717], [-0.057, 1.484, 20.749], [8.715, 7.441, 21.359], [8.706, 10.012, 22.04], [1.694, 7.813, 19.225], [6.41, 4.266, 13.575], [8.091, 5.108, 13.527], [-0.062, 7.303, 15.814], [3.559, 0.755, 11.886], [0.858, 9.485, 14.426], [2.593, 9.868, 14.555], [9.614, 5.292, 14.447], [3.13, 2.773, 16.725], [7.349, 10.516, 16.773], [1.268, 5.187, 17.006], [2.081, 1.117, 14.386], [9.823, 10.462, 9.857], [3.662, 9.601, 17.523], [4.321, 7.805, 14.456], [3.54, 9.04, 13.393], [3.676, 9.502, 11.703], [2.494, 8.311, 11.058], [0.791, 4.477, 13.161], [9.938, 1.25, 14.865], [3.158, 2.437, 14.994]]}, "run_times": ["melt and quench of 2 cells with the learned potential PET-MAD, 64 runs (164 atoms): 3,128 to 5,920 s each on 4 vCPUs (AMD EPYC).", "r²SCAN relaxation, 128 runs (164 atoms): 128 to 1,549 s each on 16 vCPUs (AMD EPYC, Intel Xeon).", "HSE06 single point, 4 runs (164 atoms): 584 to 747 s each on 16 vCPUs (Intel Xeon)."]}